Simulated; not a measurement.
{"formula": "Co6AlGe", "space_group": "P4/mmm", "property": "optical response and colour of a metal", "method": {"name": "r²SCAN", "program": "dft", "known_error": "In our tests on 21 metals, its reflectance near 633 nm missed the measured one by 4 percentage points in the median, but by 19 to 28 in copper, TiN and AuAl₂, and in an earlier test by 38 in VN."}, "notes": ["The spectrum is that of independent particles, without local fields or spin–orbit coupling. The free electrons' damping isn't calculated, but taken as 0.1 eV. The transitions between bands are smeared by 0.1 eV, and their lifetimes, which would smooth peaks and dips, are left out.", "A reflectance is a flat surface's at normal incidence, and the colour is that of its mirror reflection in daylight. They and ε are means over polarisations. The film is free-standing and has that mean ε, and the sunlight is AM1.5G. The sphere is far smaller than the wavelength, and a value for a range is a mean over photon energy.", "These are the figures of the magnetic order that is given, and can change much with that order. The plasma energy and colour can be far off if the moments are false.", "The lowest plasmon is taken as the first energy at which ε₁ rises through zero with an ε₂ under 2, or under 5 if that zero is sharp. The strongest peak of energy loss can lie far higher. Over 8 eV ε₁ often grazes zero, so the plasmon can be many eV wide, and another zero could have counted. Its energy hasn't been tested against measurement.", "The remaining notes are on the crystal's structure and ground state.", "r²SCAN puts the magnetic metals Cr, Fe and Co too low in energy beside many of their compounds, so one that has been made can seem unstable, most of all where that element is among its competing phases.", "r²SCAN can give a metal moments that are too large, or that the real one lacks, and can choose the wrong order."], "structure": {"cell": {"a": 3.998, "c": 5.657}, "sites": [["Co", "1a", 0, 0, 0], ["Co", "1d", 0.5, 0.5, 0.5], ["Co", "4i", 0, 0.5, 0.247], ["Al", "1b", 0, 0, 0.5], ["Ge", "1c", 0.5, 0.5, 0]], "relaxed_in": "r²SCAN", "starting_structure": "a calculated one from the Open Quantum Materials Database"}, "values": {"unscreened_plasma_energy_of_free_electrons_eV": 5.96, "least_unscreened_plasma_energy_over_polarisations_eV": 5.74, "polarisation_of_plasmon_and_onset": "none, as they are those of the mean ε", "lowest_plasmon_eV": 18.25, "interband_onset_eV": null, "reflectance_percent": {"450 nm": 47, "550 nm": 61, "633 nm": 64, "650 nm": 65}, "permittivity_at_633_nm": {"ε1": -9.3, "ε2": 23}, "interband_ε2": {"0.5 eV": 34, "0.75 eV": 22, "1 eV": 14, "1.25 eV": 23, "1.5 eV": 23, "2 eV": 21, "3 eV": 12, "5 eV": 6.9}, "plasmonic_quality_−ε1/ε2_at_633_nm": 0.41, "colour_CIELAB": {"L*": 82, "a*": 1, "b*": 13, "C*": 13}, "sunlight_absorbed_by_an_opaque_piece_percent": 38, "daylight_through_a_10_nm_film_percent": 27, "width_of_hyperbolic_range_eV": 0.0, "absorption_of_a_small_sphere_in_water_um2_per_um3": {"400 to 700 nm": 18, "700 to 1350 nm": 5.4}, "mean_interband_ε2_from_800_to_2500_nm": 22}, "ground_state": {"method": "r²SCAN", "program": "dft", "energy_above_hull_meV_per_atom": 27, "magnetic_order": "ferromagnetic"}, "notes_on_the_results": {"notes": ["The free electrons' plasma energy is 5.96 eV (6.1 across c and 5.7 along c). The mean ε₁ first rises through zero at 1.23 eV, but with an ε₂ of 24 that is too damped to count as a plasmon. The lowest zero that is sharp, or has little loss, is the plasmon at 18.25 eV.", "Up to 8 eV, the mean ε₂ of the transitions between bands has a local peak of 31 at 1.7 eV. It is already over 1 at 0.3 eV, the lowest energy that is looked at, so no onset is given. A clear window, in which it stays under 1 just above the plasmon, is looked for only where the plasmon lies under 5 eV.", "At 633 nm, depending on the polarisation, it reflects 62% across c and 69% along c, a contrast of 7 points.", "The absorption of a small sphere of it in water has no strong, clear peak between 0.5 and 5 eV, but rises to 58 μm² per μm³ by 5 eV. The sphere's plasmon needs ε₁ near −3.5 and a small ε₂.", "From 6.08 eV to 6.45 eV, ε₁ is negative for one polarisation and positive for another, and that is the widest of several such stretches. But to count as hyperbolic it has to be larger in size than ε₂ in both, and no such range is 0.05 eV wide. Within that stretch it comes nearest at 6.24 eV, where ε is 0.43 + 7.2i across c and −0.35 + 6.8i along c."]}, "run_times": {"this_property": ["r²SCAN single point with independent-particle optics (8 atoms, 972 k-points, 61 empty bands, spin-polarised): 38 min on 4 vCPUs (AMD EPYC)."]}}